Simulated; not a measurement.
{"formula": "K3B6O10Cl", "space_group": "R3m", "property": "relaxed structure and ground state", "method": {"name": "vdW-DF-cx", "program": "VASP 6.6.1", "in_general": "The crystal is relaxed with density functional theory in VASP, a plane-wave PAW code, using vdW-DF-cx, a nonlocal van der Waals functional, with spin. DFT starts from a learned potential's guess (PET-MAD or PET-OMat) where that lies near the starting structure, and from the starting structure too where the guess goes far. A few collinear magnetic orders are tried wherever a moment survives, and the relaxation keeps the starting symmetry unless such an order lowers it. All this is at 0 K, for perfectly ordered crystals, without zero-point energy, spin–orbit coupling or a Hubbard U. VASP gives the energies, forces and stresses, and our own optimiser moves the atoms and the cell, with the stress corrected for the finite cutoff."}, "values": {"volume_Å3_per_atom": 13.04, "density_g_per_cm3": 2.4, "formation_energy_eV_per_atom": -2.457, "band_gap_eV": 5.51, "least_direct_gap_eV": 5.51, "magnetic_order": "none"}, "structure": {"cell": {"a": 10.113, "c": 8.836}, "sites": [["K", "9b", 0.1544, 0.8456, 0], ["B", "9b", 0.151, 0.849, 0.5555], ["B", "9b", 0.2462, 0.7538, 0.3366], ["O", "3a", 0, 0, 0.6593], ["O", "9b", 0.2239, 0.7761, 0.4955], ["O", "18c", 0.0988, 0.4311, 0.2581], ["Cl", "3a", 0, 0, 0.2124]], "relaxed_in": "vdW-DF-cx", "starting_structure": "a measured one from the Crystallography Open Database", "before_relaxation": {"space_group": "R3m", "cell": {"a": 10.062, "c": 8.836}, "sites": [["K", "9b", 0.1538, 0.8462, 0], ["B", "9b", 0.1508, 0.8492, 0.5546], ["B", "9b", 0.2459, 0.7541, 0.336], ["O", "3a", 0, 0, 0.6602], ["O", "9b", 0.2232, 0.7768, 0.4936], ["O", "18c", 0.0991, 0.4316, 0.2577], ["Cl", "3a", 0, 0, 0.2112]]}}, "measured": ["Measured at an unlisted temperature: a = 10.062 Å and c = 8.836 Å (Wu et al., Journal of the American Chemical Society, 2011; COD 4106144). The relaxed volume is 1.0% larger. In the measured cell, the relaxed fractional coordinates put every atom within 0.02 Å of its measured place."], "notes_on_the_results": {"notes": ["Relaxed K₃B₆O₁₀Cl: space group R3m, 20 atoms in the primitive cell, 13.04 Å³ per atom, 2.40 g/cm³", "Neighbours: K has 6 O (2 at 2.77, 2 at 2.78 and 2 at 2.84 Å) and 2 Cl at 3.29 and 3.31 Å. B1 has 3 O (2 at 1.37 and 1 at 1.38 Å). B2 has 4 O (1 at 1.46, 2 at 1.47 and 1 at 1.53 Å). O1 has 3 B at 1.53 Å. O2 and O3 have 2 B at 1.37 to 1.47 Å (124 to 128° apart) and 2 K at 2.77 to 2.84 Å. Cl has 6 K (3 at 3.29 and 3 at 3.31 Å). The shortest K–B distance is 3.14 Å.", "Formation energy: −2.457 eV per atom, from bcc K (space group Im-3m), α-rhombohedral B (space group R-3m), O₂ molecules and Cl₂ molecules.", "Magnetism: no moments survive from a start with parallel spins.", "Band gap (vdW-DF-cx): 5.51 eV, direct, at Γ."]}, "run_times": {"this_calculation": ["VASP, vdW-DF-cx single point, 2 runs (20 atoms): 36 s (3×3×3 k-mesh, spin-polarised, light settings) and 53 s (100 k-points) on 32 vCPUs (Intel Xeon).", "The learned potential PET-OMat, finite-difference Hessian to precondition DFT's relaxation (20 atoms): 11 s on 4 vCPUs (Intel Xeon).", "VASP, vdW-DF-cx relaxation (20 atoms, 3×3×3 k-mesh, 6 steps): 1.8 min on 32 vCPUs (AMD EPYC).", "VASP, vdW-DF-cx single point with band energies (20 atoms, 54 k-points, bands at 47 k-points): 73 s on 32 vCPUs (AMD EPYC).", "Together these used 2.4 vCPU-hours."]}}